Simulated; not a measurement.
{"series": "C_ad in monolayer MoS₂", "what_changes": "the biaxial strain", "about": "These values are gathered from the members' own records, and the series may have further members that aren't given here. A pair of members is compared in the methods that have both. The methods disagree on it if two put it in opposite orders, each by more than any stated margin, and it's otherwise too close to tell if one is within that margin. Signs are counted likewise. A percentage is null where the mean size is within the margin. Agreement between methods doesn't show that they're right.", "quantities": [{"quantity": "the neutral defect's formation energy, with every element from its own phase, in eV", "methods_and_checks": ["Plane-wave DFT, of single defects or pairs in free-standing monolayers, in cells of 72 to 252 sites at Γ, with no spin–orbit coupling. Each charge's lowest shape and spin was searched for, and charged cells are corrected to a lone defect. HSE06, r²SCAN+rVV10 and rev-vdW-DF2 are relaxed on their own lattices. The screened hybrid, whose exact exchange follows the sheet's screening, is a single point on HSE06's structure. X_Y is X on a site of Y, v a vacancy, ad an adatom and i an interstitial. The levels missed their lab check, by about 15% of the gap against 12 that were measured on substrates, and ordered those no better than chance. HSE06's type of doping was right in 24 of 26 cases. No formation energy was checked against a measurement."], "members": [{"member": "-2%", "note": "At the charge 0 the same atoms were 1.9 eV lower as another defect, in HSE06, which isn't counted.", "HSE06": 5.32, "r²SCAN+rVV10": 5.34, "rev-vdW-DF2": 5.29}, {"member": "0%", "note": "At the charge 0 the adatom has sunk in and pushed the atom under it towards the other face, nearly as a split interstitial, so this isn't a plain adatom's value. At the charge 0 the same atoms were 1.9 eV lower as another defect, in HSE06, which isn't counted.", "HSE06": 5.38, "r²SCAN+rVV10": 5.43, "rev-vdW-DF2": 5.44}, {"member": "+2%", "note": "At the charge 0, r²SCAN+rVV10 has another shape or spin than HSE06, and rev-vdW-DF2 starts from that. At the charge 0 the same atoms were 2.2 eV lower as another defect, in HSE06, which isn't counted.", "HSE06": 5.6, "r²SCAN+rVV10": 5.4, "rev-vdW-DF2": 5.17}, {"member": "+4%", "note": "At the charge 0 the same atoms were 1.7 eV lower as another defect, in HSE06, which isn't counted.", "HSE06": 5.11, "r²SCAN+rVV10": 4.87, "rev-vdW-DF2": 4.84}], "agreement": {"margin": 0.1, "all methods": {"on_each_member's_sign": {"agree": 4, "disagree": 0}, "on_each_pair's_order": {"agree": 3, "disagree": 2, "too_close_to_tell": 1}}, "r²SCAN+rVV10 against HSE06": {"on_each_member's_sign": {"agree": 4, "disagree": 0}, "on_each_pair's_order": {"agree": 3, "disagree": 0, "too_close_to_tell": 3}, "mean_difference": -0.0925, "mean_absolute_difference_as_percent_of_the_mean_size": 2.4, "mean_absolute_difference_in_changes_between_members_as_percent_of_their_mean_size": 71.2}, "rev-vdW-DF2 against HSE06": {"on_each_member's_sign": {"agree": 4, "disagree": 0}, "on_each_pair's_order": {"agree": 3, "disagree": 2, "too_close_to_tell": 1}, "mean_difference": -0.167, "mean_absolute_difference_as_percent_of_the_mean_size": 3.7, "mean_absolute_difference_in_changes_between_members_as_percent_of_their_mean_size": 111.8}}}, {"quantity": "the (+1/0) level, in eV above the middle of each method's own gap", "methods_and_checks": ["Plane-wave DFT, of single defects or pairs in free-standing monolayers, in cells of 72 to 252 sites at Γ, with no spin–orbit coupling. Each charge's lowest shape and spin was searched for, and charged cells are corrected to a lone defect. HSE06, r²SCAN+rVV10 and rev-vdW-DF2 are relaxed on their own lattices. The screened hybrid, whose exact exchange follows the sheet's screening, is a single point on HSE06's structure. X_Y is X on a site of Y, v a vacancy, ad an adatom and i an interstitial. The levels missed their lab check, by about 15% of the gap against 12 that were measured on substrates, and ordered those no better than chance. HSE06's type of doping was right in 24 of 26 cases. No formation energy was checked against a measurement."], "members": [{"member": "-2%", "note": "HSE06's gap is 2.50 eV. At the charge +1 the same atoms were 1.3 eV lower as another defect, in r²SCAN+rVV10's rough search, which isn't counted. At the charge 0 the same atoms were 1.9 eV lower as another defect, in HSE06, which isn't counted.", "HSE06": -0.41, "screened hybrid": -0.38, "r²SCAN+rVV10": -0.37, "rev-vdW-DF2": -0.26}, {"member": "0%", "note": "HSE06's gap is 2.22 eV. At the charge 0 the adatom has sunk in and pushed the atom under it towards the other face, nearly as a split interstitial, so this level may join two forms. At the charge +1, r²SCAN+rVV10 has another shape or spin than HSE06, and rev-vdW-DF2 starts from that. At the charge 0 the same atoms were 1.9 eV lower as another defect, in HSE06, which isn't counted.", "HSE06": -0.33, "screened hybrid": -0.31, "r²SCAN+rVV10": -0.31, "rev-vdW-DF2": -0.19}, {"member": "+2%", "note": "HSE06's gap is 1.75 eV. At the charge 0, r²SCAN+rVV10 has another shape or spin than HSE06, and rev-vdW-DF2 starts from that. At the charge +1 the same atoms were 1.2 eV lower as another defect, in HSE06, which isn't counted. At the charge 0 the same atoms were 2.2 eV lower as another defect, in HSE06, which isn't counted.", "HSE06": 0.06, "screened hybrid": 0.04, "r²SCAN+rVV10": 0.03, "rev-vdW-DF2": -0.1}, {"member": "+4%", "note": "HSE06's gap is 1.29 eV. At the charge +1 the same atoms were 0.9 eV lower as another defect, in r²SCAN+rVV10's rough search, which isn't counted. At the charge 0 the same atoms were 1.7 eV lower as another defect, in HSE06, which isn't counted.", "HSE06": -0.03, "screened hybrid": -0.04, "r²SCAN+rVV10": -0.12, "rev-vdW-DF2": -0.08}], "agreement": {"margin": 0.1, "all methods": {"on_each_member's_sign": {"agree": 2, "disagree": 0, "too_close_to_tell": 2}, "on_each_pair's_order": {"agree": 3, "disagree": 0, "too_close_to_tell": 3}}, "screened hybrid against HSE06": {"on_each_member's_sign": {"agree": 2, "disagree": 0, "too_close_to_tell": 2}, "on_each_pair's_order": {"agree": 4, "disagree": 0, "too_close_to_tell": 2}, "mean_difference": 0.005, "mean_absolute_difference_as_percent_of_the_mean_size": 9.6, "mean_absolute_difference_in_changes_between_members_as_percent_of_their_mean_size": 10.5}, "r²SCAN+rVV10 against HSE06": {"on_each_member's_sign": {"agree": 2, "disagree": 0, "too_close_to_tell": 2}, "on_each_pair's_order": {"agree": 4, "disagree": 0, "too_close_to_tell": 2}, "mean_difference": -0.015, "mean_absolute_difference_as_percent_of_the_mean_size": 21.7, "mean_absolute_difference_in_changes_between_members_as_percent_of_their_mean_size": 25.7}, "rev-vdW-DF2 against HSE06": {"on_each_member's_sign": {"agree": 2, "disagree": 0, "too_close_to_tell": 2}, "on_each_pair's_order": {"agree": 3, "disagree": 0, "too_close_to_tell": 3}, "mean_difference": 0.02, "mean_absolute_difference_as_percent_of_the_mean_size": 60.2, "mean_absolute_difference_in_changes_between_members_as_percent_of_their_mean_size": 65.5}}}, {"quantity": "the (0/-1) level, in eV above the middle of each method's own gap", "methods_and_checks": ["Plane-wave DFT, of single defects or pairs in free-standing monolayers, in cells of 72 to 252 sites at Γ, with no spin–orbit coupling. Each charge's lowest shape and spin was searched for, and charged cells are corrected to a lone defect. HSE06, r²SCAN+rVV10 and rev-vdW-DF2 are relaxed on their own lattices. The screened hybrid, whose exact exchange follows the sheet's screening, is a single point on HSE06's structure. X_Y is X on a site of Y, v a vacancy, ad an adatom and i an interstitial. The levels missed their lab check, by about 15% of the gap against 12 that were measured on substrates, and ordered those no better than chance. HSE06's type of doping was right in 24 of 26 cases. No formation energy was checked against a measurement."], "members": [{"member": "-2%", "note": "HSE06's gap is 2.50 eV. At the charge 0 the same atoms were 1.9 eV lower as another defect, in HSE06, which isn't counted. At the charge -1 the same atoms were 3.1 eV lower as another defect, in r²SCAN+rVV10's rough search, which isn't counted.", "HSE06": 1.09, "screened hybrid": 1.09, "r²SCAN+rVV10": 1.03, "rev-vdW-DF2": 0.9}, {"member": "0%", "note": "HSE06's gap is 2.22 eV. At the charges 0 and -1 the adatom has sunk in and pushed the atom under it towards the other face, nearly as a split interstitial, so this isn't a plain adatom's value. At the charge 0 the same atoms were 1.9 eV lower as another defect, in HSE06, which isn't counted. At the charge -1 the same atoms were 3.0 eV lower as another defect, in r²SCAN+rVV10's rough search, which may be this same form.", "HSE06": 1.17, "screened hybrid": 1.19, "r²SCAN+rVV10": 1.12, "rev-vdW-DF2": 0.97}, {"member": "+2%", "note": "HSE06's gap is 1.75 eV. The defect overlaps its images, so this value depends on the cell's size. In r²SCAN+rVV10 it moves by +0.15 eV from Γ to the zone's boundary. At the charge 0, r²SCAN+rVV10 has another shape or spin than HSE06, and rev-vdW-DF2 starts from that. At the charge -1, r²SCAN+rVV10 has another shape or spin than HSE06, and rev-vdW-DF2 starts from that. At the charge -1 the carrier is lower when spread over the cell in r²SCAN+rVV10, where a higher state that holds it is counted. At the charge 0 the same atoms were 2.2 eV lower as another defect, in HSE06, which isn't counted. At the charge -1 the same atoms were 2.8 eV lower as another defect, in r²SCAN+rVV10's rough search, which isn't counted.", "HSE06": 1.14, "screened hybrid": 1.14, "r²SCAN+rVV10": 1.18}, {"member": "+4%", "note": "No such level was found in or near the gap."}], "agreement": {"margin": 0.1, "all methods": {"on_each_member's_sign": {"agree": 3, "disagree": 0}, "on_each_pair's_order": {"agree": 0, "disagree": 0, "too_close_to_tell": 3}}, "screened hybrid against HSE06": {"on_each_member's_sign": {"agree": 3, "disagree": 0}, "on_each_pair's_order": {"agree": 0, "disagree": 0, "too_close_to_tell": 3}, "mean_difference": 0.00667, "mean_absolute_difference_as_percent_of_the_mean_size": 0.6, "mean_absolute_difference_in_changes_between_members_as_percent_of_their_mean_size": null}, "r²SCAN+rVV10 against HSE06": {"on_each_member's_sign": {"agree": 3, "disagree": 0}, "on_each_pair's_order": {"agree": 0, "disagree": 0, "too_close_to_tell": 3}, "mean_difference": -0.0233, "mean_absolute_difference_as_percent_of_the_mean_size": 4.4, "mean_absolute_difference_in_changes_between_members_as_percent_of_their_mean_size": null}, "rev-vdW-DF2 against HSE06": {"on_each_member's_sign": {"agree": 2, "disagree": 0}, "on_each_pair's_order": {"agree": 0, "disagree": 0, "too_close_to_tell": 1}, "mean_difference": -0.195, "mean_absolute_difference_as_percent_of_the_mean_size": 17.3, "mean_absolute_difference_in_changes_between_members_as_percent_of_their_mean_size": null}}}]}